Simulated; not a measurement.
{"formula": "Rb2CeCu2Se4", "space_group": "C2/m", "property": "refractive index and optical absorption", "method": {"name": "r²SCAN+rVV10 by independent particles, moved to HSE06's gap, without excitons, local fields, phonons or spin–orbit coupling", "program": "dft", "known_error": "In our tests on 54 crystals with direct gaps over 1.2 eV, it missed the refractive index measured below the gap by 3% on average, while Abbe numbers were about a quarter too high, and absorption near the edge was often only half the measured."}, "notes": ["The onsets share the error of HSE06's gap. In our three tests on gaps that end in an empty f level, HSE06 without spin–orbit coupling lay 0 to 1.1 eV above the measured optical gap.", "The remaining notes are on the crystal's structure and ground state.", "r²SCAN leaves the 4f electron of trivalent Ce at the Fermi level, which can make an insulator a metal. A partly filled 4f shell has several states in r²SCAN, and a calculation can end in one that is up to 0.1 eV per atom above the lowest.", "r²SCAN+rVV10 puts Cu's and Ag's filled d levels too high, so such a compound's gap is typically 0.6 to 1.1 eV too narrow, and can close."], "caution": "Some of these results are doubtful; see the notes after them.", "values": {"refractive_index_at_long_wavelengths": 2.63, "electronic_permittivity": 6.93, "refractive_index_at_589_nm": 3.0, "refractive_index_at_589_nm_by_polarisation": {"perpendicular to the ab plane": 2.55, "along b": 2.88, "along a": 3.55}, "birefringence_at_long_wavelengths": 0.575, "birefringence_at_589_nm": 0.991, "abbe_number": null, "onset_of_direct_absorption_at_1_per_μm_eV": 1.33, "onset_above_band_gap_eV": 0.22, "onset_of_direct_absorption_at_10_per_μm_eV": 1.91, "direct_absorption_at_589_nm_per_μm": 15, "efficiency_of_an_ideal_solar_cell_0.5_μm_thick_by_direct_absorption_percent": 24.4}, "structure": {"cell": {"a": 14.993, "b": 4.128, "c": 8.012, "beta": 109.11}, "sites": [["Rb", "4i", 0.137, 0, 0.561], ["Ce", "2a", 0, 0, 0], ["Cu", "4i", 0.3214, 0, 0.0146], ["Se", "4i", 0.1999, 0, 0.1673], ["Se", "4i", 0.4785, 0, 0.234]], "relaxed_in": "r²SCAN+rVV10", "starting_structure": "a calculated one from the Alexandria database"}, "ground_state": {"method": "r²SCAN+rVV10", "program": "dft", "energy_above_hull_meV_per_atom": 0, "magnetic_order": "none"}, "notes_on_the_results": {"notes": ["Every transition is moved up by 1.01 eV, which makes the least direct gap 1.33 eV, as in HSE06. The band gap in HSE06 is 1.10 eV, and without phonons nothing is absorbed between the two.", "The transition across r²SCAN+rVV10's least direct gap, at Γ, is forbidden or nearly so: its Kane energy 2|p|²/m is under 0.01 eV. The first transition at that point whose mean Kane energy is 1 eV or more lies 2.54 eV higher.", "Some polarisation reaches 1 per μm at 1.33 eV, and at 1.75 eV all of them do, a spread of 0.43 eV. The first polarisation lies along b and the last perpendicular to the ab plane, 90° apart. In between, the strongest absorption falls back to 1.4 per μm, at 1.51 eV.", "Up to 8 eV, the mean ε₂, smoothed by 0.1 eV, has peaks of 5.6 at 2.6 eV and 5.4 at 4.7 eV.", "Light of 589 nm lies above the direct gap, so the index there is the real part of a complex one, which we haven't tested and which can change fast with the wavelength. The mean index doesn't rise from 656 nm to 486, where it is 3.23 and 2.82, so it has no Abbe number.", "Sunlight (AM1.5G) offers 44.1 mA/cm² above the band gap of 1.10 eV, of which a film 500 nm thick on a mirror, with no reflection at its front, absorbs 33.0 by direct transitions. With only the radiative loss of a perfect absorber with that gap, a film's efficiency would be 24.4%. That is as uncertain as the absorption near the edge.", "The shift exceeds the gap that it corrects, so the strength of the absorption near the edge is uncertain. r²SCAN+rVV10 misplaces the f levels of Ce, so the transitions from or to them are unreliable.", "Spin–orbit coupling, which is left out, narrows the least direct gap by 0.12 eV, and may move the onsets by as much.", "The remaining notes are on the crystal's structure and ground state.", "Its Ce comes out tetravalent, with no moment, which is doubtful in a compound without N, O, F or Cl: in our tests Ce was trivalent in all 30 such compounds that had a gap and a measured structure, though most of their formulas ask for that. So the real crystal, if it exists, may have moments on Ce, and then a narrower gap or none, whatever the method's usual error."]}, "run_times": {"this_property": ["HSE06 single point with band energies (9 atoms, 80 k-points, bands at 5 k-points): 2.4 min on 16 vCPUs (AMD EPYC).", "r²SCAN+rVV10 single point with independent-particle optics (9 atoms, 144 k-points, 72-point k-mesh for the optics, 121 bands, k·p interpolation between the k-points): 1.7 min on 4 vCPUs (Intel Xeon).", "r²SCAN+rVV10 single point with independent-particle optics (9 atoms, 144 k-points, 1 k-point for the optics, 24 empty bands): 97 s on 4 vCPUs (Intel Xeon).", "Together these used 52 vCPU-minutes."]}}